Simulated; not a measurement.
{"formula": "C14H10BrNS", "space_group": "P-1", "property": "electric field gradients and quadrupole couplings", "method": {"name": "r²SCAN+rVV10", "program": "dft", "known_error": "In our tests on 74 crystals, 83 quadrupole couplings of various elements lay typically 10% from the measured ones, and within 25% four times in five, though small ones can be far off."}, "notes": ["The gradients are for atoms at rest. Vzz is the tensor's principal value of largest size. A coupling is the size of eQVzz/h, for the isotope's tabulated quadrupole moment Q (Stone, IAEA, INDC(NDS)-0833, 2021). A site's number counts its element's sites in the structure's order.", "Our tests had no ²H, and no ¹⁴N in a molecule. Where water or a CH₃, NH₃ or NH₄ group turns, a measured coupling is an average, and can be far smaller.", "The remaining notes are on the crystal's structure and ground state.", "In a crystal of molecules, the gap in r²SCAN+rVV10 was typically 35 to 45% narrower than by G₀W₀ in our tests."], "values": {"sites": {"C1": {"Vzz_1e21_V_per_m2": 2.89, "asymmetry": 0.04}, "C2": {"Vzz_1e21_V_per_m2": -3.45, "asymmetry": 0.64}, "C3": {"Vzz_1e21_V_per_m2": 2.81, "asymmetry": 0.24}, "C4": {"Vzz_1e21_V_per_m2": 2.5, "asymmetry": 0.19}, "C5": {"Vzz_1e21_V_per_m2": 2.52, "asymmetry": 0.59}, "C6": {"Vzz_1e21_V_per_m2": 2.63, "asymmetry": 0.27}, "C7": {"Vzz_1e21_V_per_m2": 2.8, "asymmetry": 0.06}, "C8": {"Vzz_1e21_V_per_m2": 2.62, "asymmetry": 0.14}, "C9": {"Vzz_1e21_V_per_m2": -1.09, "asymmetry": 0.76}, "C10": {"Vzz_1e21_V_per_m2": -2.58, "asymmetry": 0.31}, "C11": {"Vzz_1e21_V_per_m2": 2.5, "asymmetry": 0.33}, "C12": {"Vzz_1e21_V_per_m2": -2.54, "asymmetry": 0.15}, "C13": {"Vzz_1e21_V_per_m2": -2.14, "asymmetry": 0.49}, "C14": {"Vzz_1e21_V_per_m2": 2.86, "asymmetry": 0.01}, "H1": {"Vzz_1e21_V_per_m2": 2.86, "asymmetry": 0.05, "isotope": "2H", "quadrupole_coupling_size_MHz": 0.198, "highest_NQR_line_MHz": 0.151}, "H2": {"Vzz_1e21_V_per_m2": 2.9, "asymmetry": 0.06, "isotope": "2H", "quadrupole_coupling_size_MHz": 0.2, "highest_NQR_line_MHz": 0.153}, "H3": {"Vzz_1e21_V_per_m2": 2.87, "asymmetry": 0.07, "isotope": "2H", "quadrupole_coupling_size_MHz": 0.198, "highest_NQR_line_MHz": 0.152}, "H4": {"Vzz_1e21_V_per_m2": 2.73, "asymmetry": 0.01, "isotope": "2H", "quadrupole_coupling_size_MHz": 0.189, "highest_NQR_line_MHz": 0.142}, "H5": {"Vzz_1e21_V_per_m2": 2.85, "asymmetry": 0.04, "isotope": "2H", "quadrupole_coupling_size_MHz": 0.197, "highest_NQR_line_MHz": 0.15}, "H6": {"Vzz_1e21_V_per_m2": 2.88, "asymmetry": 0.07, "isotope": "2H", "quadrupole_coupling_size_MHz": 0.199, "highest_NQR_line_MHz": 0.153}, "H7": {"Vzz_1e21_V_per_m2": 2.84, "asymmetry": 0.06, "isotope": "2H", "quadrupole_coupling_size_MHz": 0.196, "highest_NQR_line_MHz": 0.15}, "H8": {"Vzz_1e21_V_per_m2": 2.74, "asymmetry": 0.03, "isotope": "2H", "quadrupole_coupling_size_MHz": 0.189, "highest_NQR_line_MHz": 0.143}, "H9": {"Vzz_1e21_V_per_m2": 2.86, "asymmetry": 0.06, "isotope": "2H", "quadrupole_coupling_size_MHz": 0.197, "highest_NQR_line_MHz": 0.151}, "H10": {"Vzz_1e21_V_per_m2": 2.89, "asymmetry": 0.06, "isotope": "2H", "quadrupole_coupling_size_MHz": 0.2, "highest_NQR_line_MHz": 0.153}, "N": {"Vzz_1e21_V_per_m2": -7.81, "asymmetry": 0.04, "isotope": "14N", "quadrupole_coupling_size_MHz": 3.86, "highest_NQR_line_MHz": 2.93}, "S": {"Vzz_1e21_V_per_m2": 16.1, "asymmetry": 0.74, "isotope": "33S", "quadrupole_coupling_size_MHz": 27.0, "highest_NQR_line_MHz": 14.7}, "Br": {"Vzz_1e21_V_per_m2": 72.7, "asymmetry": 0.07, "Vzz_axis": "towards a neighbouring C", "isotope": "79Br", "quadrupole_coupling_size_MHz": 543, "highest_NQR_line_MHz": 272}}}, "structure": {"cell": {"a": 6.589, "b": 9.152, "c": 9.743, "alpha": 82.27, "beta": 84.64, "gamma": 89.63}, "sites": [["C", "2i", 0.009, 0.1232, 0.2388], ["C", "2i", 0.0092, 0.2136, 0.4578], ["C", "2i", 0.1127, 0.1886, 0.3324], ["C", "2i", 0.1949, 0.8242, 0.5097], ["C", "2i", 0.196, 0.9156, 0.7319], ["C", "2i", 0.2757, 0.4082, 0.9311], ["C", "2i", 0.2857, 0.5141, 0.8147], ["C", "2i", 0.2964, 0.8876, 0.606], ["C", "2i", 0.3094, 0.9806, 0.8375], ["C", "2i", 0.3724, 0.8616, 0.9458], ["C", "2i", 0.3707, 0.5593, 0.2599], ["C", "2i", 0.3814, 0.6662, 0.1435], ["C", "2i", 0.4427, 0.3158, 0.9524], ["C", "2i", 0.4604, 0.5295, 0.7201], ["H", "2i", 0.0927, 0.1044, 0.1416], ["H", "2i", 0.142, 0.3952, 1.0056], ["H", "2i", 0.1573, 0.5863, 0.7957], ["H", "2i", 0.2136, 0.061, 0.886], ["H", "2i", 0.2709, 0.2202, 0.3053], ["H", "2i", 0.2744, 0.8036, 0.4117], ["H", "2i", 0.2355, 0.5453, 0.3329], ["H", "2i", 0.4473, 0.0377, 0.7871], ["H", "2i", 0.4572, 0.9144, 0.583], ["H", "2i", 0.4641, 0.612, 0.6292], ["N", "2i", 0.4534, 0.2045, 0.0618], ["S", "2i", 0.2018, 0.7948, 0.0891], ["Br", "2i", 0.151, 0.3047, 0.5856]], "relaxed_in": "r²SCAN+rVV10", "starting_structure": "a measured one from the Crystallography Open Database"}, "ground_state": {"method": "r²SCAN+rVV10", "program": "dft", "energy_above_hull_meV_per_atom": 225, "magnetic_order": "none"}, "notes_on_the_results": {"notes": ["By Löwdin's projections, Br's p orbital along the axis of Vzz holds 1.20 electrons, and the two across it 1.94 each on average. These counts move charge from anions to cations, so they compare only between sites with like neighbours, and to about 0.03 electron. In our tests such counts followed large changes of a gradient, but not always those of about 10%."]}, "run_times": {"this_property": ["r²SCAN+rVV10 single point with electric field gradients (54 atoms, 72 k-points): 19 s on 16 vCPUs (AMD EPYC).", "r²SCAN+rVV10 single point (54 atoms, 72 k-points): 26 s on 16 vCPUs (AMD EPYC).", "Together these used 12 vCPU-minutes."]}}